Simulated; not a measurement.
{"formula": "Ca2Ge", "space_group": "Pnma", "property": "relaxed structure and ground state", "method": {"name": "MS2", "program": "VASP 6.6.1", "in_general": "The crystal is relaxed with density functional theory in VASP, a plane-wave PAW code, using MS2, a meta-GGA functional, with spin. DFT starts from a learned potential's guess (PET-MAD or PET-OMat) where that lies near the starting structure, and from the starting structure too where the guess goes far. A few collinear magnetic orders are tried wherever a moment survives, and the relaxation keeps the starting symmetry unless such an order lowers it. All this is at 0 K, for perfectly ordered crystals, without zero-point energy, spin–orbit coupling, a Hubbard U or long-range dispersion forces. VASP gives the energies, forces and stresses, and our own optimiser moves the atoms and the cell, with the stress corrected for the finite cutoff. In our tests, runs on one structure settled in states up to 0.17 eV per atom apart, and volumes were up to 8% too small.", "caveats": ["This is the usual orthorhombic Ca₂Ge. A hexagonal structure has also been reported, whose bonds are implausible."]}, "structure": {"cell": {"a": 7.633, "b": 4.833, "c": 9.003}, "sites": [["Ca", "4c", 0.0198, 0.25, 0.1785], ["Ca", "4c", 0.1544, 0.25, 0.5743], ["Ge", "4c", 0.2538, 0.25, 0.8956]], "relaxed_in": "MS2", "starting_structure": "a calculated one from the Materials Project", "before_relaxation": {"space_group": "Pnma", "cell": {"a": 7.649, "b": 4.851, "c": 9.014}, "sites": [["Ca", "4c", 0.0182, 0.25, 0.1783], ["Ca", "4c", 0.1544, 0.25, 0.5762], ["Ge", "4c", 0.2535, 0.25, 0.8978]]}}, "values": {"volume_Å3_per_atom": 27.68, "density_g_per_cm3": 3.06, "formation_energy_eV_per_atom": -0.607, "band_gap_eV": 0.48, "least_direct_gap_eV": 0.48, "magnetic_order": "none"}, "notes_on_the_results": {"notes": ["Relaxed Ca₂Ge: space group Pnma, 12 atoms in the primitive cell, 27.68 Å³ per atom, 3.06 g/cm³", "Neighbours: Ca1 has 5 Ge (1 at 3.11, 2 at 3.26 and 2 at 3.56 Å) and 6 Ca at 3.54 to 3.71 Å. Ca2 has 4 Ge (3 at 2.99 and 1 at 3.07 Å) and 8 Ca at 3.54 to 3.71 Å. Ge has 9 Ca at 2.99 to 3.56 Å.", "Formation energy: −0.607 eV per atom, from fcc Ca (space group Fm-3m) and Ge (space group Fd-3m).", "Magnetism: no moments survive from a start with parallel spins.", "Band gap (MS2): 0.48 eV, direct, at Γ."]}, "run_times": {"this_calculation": ["VASP, MS2 single point (12 atoms, 16 k-points, spin-polarised, light settings): 7.4 min on 4 vCPUs (AMD EPYC).", "VASP, MS2 single point (12 atoms, 60 k-points): 3.1 min on 16 vCPUs (Intel Xeon).", "The learned potential PET-OMat, finite-difference Hessian to precondition DFT's relaxation (12 atoms): 8 s on 4 vCPUs (Intel Xeon).", "VASP, MS2 relaxation (12 atoms, 45 k-points, 3 steps): 6.6 min on 16 vCPUs (Intel Xeon).", "VASP, MS2 single point with band energies (12 atoms, 60 k-points, bands at 91 k-points): 12 min on 16 vCPUs (AMD EPYC).", "Together these used 6.4 vCPU-hours."]}}